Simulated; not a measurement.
{"formula": "Rh3In2Sb", "space_group": "Cmcm", "property": "band gap", "method": {"name": "HSE06, without phonons or spin–orbit coupling, but for the values that name the coupling", "program": "dft", "known_error": "In our tests HSE06 closed several narrow gaps, of up to 0.3 eV, and an optical one of 0.75 eV. A zero can also be false where the real crystal has a lower symmetry."}, "structure": {"cell": {"a": 11.653, "b": 6.75, "c": 5.839}, "sites": [["Rh", "4a", 0, 0, 0], ["Rh", "8e", 0.3513, 0, 0], ["In", "8g", 0.1755, 0.1604, 0.25], ["Sb", "4c", 0, 0.6838, 0.25]], "relaxed_in": "r²SCAN", "starting_structure": "a calculated one from the Alexandria database"}, "values": {"band_gap_eV": 0.0, "band_gap_with_spin_orbit_eV": 0.0}, "ground_state": {"method": "r²SCAN", "program": "dft", "energy_above_hull_meV_per_atom": 111, "band_gap_eV": 0.0, "band_gap_with_spin_orbit_eV": 0.0, "magnetic_order": "none"}, "notes_on_the_results": {"notes": ["When HSE06 is made self-consistent with spin–orbit coupling, there is still no gap."]}, "run_times": {"this_property": ["HSE06 single point with band energies (12 atoms, 64 k-points, bands at 11 k-points): 36 s on 16 vCPUs (AMD EPYC).", "r²SCAN+SOC single point with band energies (12 atoms, 120 k-points, with a search for the band edges over many further k-points): 55 s on 16 vCPUs (Intel Xeon).", "HSE06+SOC single point with band energies (12 atoms, 64 k-points, bands at 5 k-points): 5.2 min on 32 vCPUs (Intel Xeon).", "Together these used 3.2 vCPU-hours."]}}